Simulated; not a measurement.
{"formula": "Cs2NaCaBr5", "space_group": "Cmc2_1", "property": "refractive index and optical absorption", "method": {"name": "r²SCAN+rVV10 by independent particles, moved to HSE06's gap, without excitons, local fields, phonons or spin–orbit coupling", "program": "dft", "known_error": "In our tests on 54 crystals with direct gaps over 1.2 eV, it missed the refractive index measured below the gap by 3% on average, while Abbe numbers were about a quarter too high, and absorption near the edge was often only half the measured."}, "notes": ["The onsets rest on HSE06's gap, which is too narrow in such halides, and leave out excitons, which lower a real edge and so take back part of that error. In our tests on five, that gap lay from 1.5 eV under the measured edge of absorption to 0.3 above it.", "The remaining notes are on the crystal's structure and ground state.", "The gap of a halide in r²SCAN+rVV10 is typically 25 to 35% too narrow, by our tests."], "caution": "Some of these results are doubtful; see the notes after them.", "structure": {"cell": {"a": 4.499, "b": 19.505, "c": 14.817}, "sites": [["Cs", "4a", 0, 0.1074, 0], ["Cs", "4a", 0, 0.1399, 0.3912], ["Na", "4a", 0, 0.4875, 0.2234], ["Ca", "4a", 0, 0.2061, 0.6803], ["Br", "4a", 0, 0.0619, 0.6339], ["Br", "4a", 0, 0.2828, 0.053], ["Br", "4a", 0, 0.3143, 0.3075], ["Br", "4a", 0, 0.3551, 0.6933], ["Br", "4a", 0, 0.4937, 0.9062]], "relaxed_in": "r²SCAN+rVV10", "starting_structure": "a calculated one from the Alexandria database"}, "values": {"refractive_index_at_long_wavelengths": 1.7, "electronic_permittivity": 2.89, "refractive_index_at_589_nm": 1.73, "refractive_index_at_589_nm_by_polarisation": {"along a": 1.73, "along b": 1.74, "along c": 1.72}, "birefringence_at_long_wavelengths": 0.018, "birefringence_at_589_nm": 0.02, "abbe_number": 36, "onset_of_direct_absorption_at_1_per_μm_eV": 5.45, "onset_above_band_gap_eV": 0.09, "onset_of_direct_absorption_at_10_per_μm_eV": 6.36, "direct_absorption_at_589_nm_per_μm": 0, "efficiency_of_an_ideal_solar_cell_0.5_μm_thick_by_direct_absorption_percent": 0.0}, "ground_state": {"method": "r²SCAN+rVV10", "program": "dft", "energy_above_hull_meV_per_atom": 47, "magnetic_order": "none"}, "notes_on_the_results": {"notes": ["Every transition is moved up by 0.65 eV, which makes the least direct gap 5.36 eV, as in HSE06. That is also its band gap.", "The transition across r²SCAN+rVV10's least direct gap, at Γ, is weak: its Kane energy 2|p|²/m is 0.66 eV, as a mean over polarisations (2.0 along a, 0.01 along b and 0.00 along c). That is summed over the 2 transitions within about 0.03 eV of the lowest. The first transition at that point whose mean Kane energy is 1 eV or more lies 0.04 eV higher.", "Some polarisation reaches 1 per μm at 5.42 eV, and at 5.52 eV all of them do, a spread of 0.10 eV. By axis, it is first reached at 5.43 eV along a, 5.42 eV along b and 5.52 eV along c.", "Up to 12 eV, the mean ε₂, smoothed by 0.1 eV, has a peak of 4.3 at 8.5 eV.", "Spin–orbit coupling, which is left out, narrows the least direct gap by 0.16 eV, and may move the onsets by as much.", "The remaining notes are on the crystal's structure and ground state.", "The crystal's relaxation moved far from the starting structure."]}, "run_times": {"this_property": ["HSE06 single point with band energies (18 atoms, 10 k-points, bands at 4 k-points): 27 s on 32 vCPUs (Intel Xeon).", "r²SCAN+rVV10 single point with independent-particle optics (18 atoms, 40 k-points, 20-point k-mesh for the optics, 192 bands, k·p interpolation between the k-points): 3.4 min on 4 vCPUs (Intel Xeon).", "r²SCAN+rVV10 single point with independent-particle optics (18 atoms, 40 k-points, 1 k-point for the optics, 69 empty bands): 3.1 min on 4 vCPUs (Intel Xeon).", "Together these used 41 vCPU-minutes."]}}